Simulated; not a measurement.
{"formula": "KBe2GaCl6", "space_group": "C2/c", "property": "Bader charges", "method": {"name": "r²SCAN+rVV10, with Bader's analysis of the density", "program": "our DFT code", "known_error": "In our tests on over 100 crystals, our DFT code's and VASP's mean charges of an element differed by 0.01 e in the median, and by about 0.3 e at most, in perchlorates, where our DFT code's match a calculation with all the electrons."}, "notes": ["A Bader charge is not an oxidation state: in a salt it's usually smaller, and in an alloy it also counts how the atoms share the space.", "Our own script averages the atoms' charges, and gives any maximum of the density on a bond between two like atoms of a non-metal or metalloid to those atoms.", "The remaining notes are on the crystal's structure and ground state.", "The gap of a halide in r²SCAN+rVV10 is typically 25 to 35% too narrow, by our tests."], "caution": "The crystal's structure or ground state is in some doubt; see the notes after the results.", "structure": {"cell": {"a": 13.346, "b": 11.929, "c": 5.779, "beta": 91.76}, "sites": [["K", "4e", 0, 0.1377, 0.25], ["Be", "8f", 0.2482, 0.1617, 0.8538], ["Ga", "4e", 0, 0.6087, 0.25], ["Cl", "8f", 0.1196, 0.3993, 0.2453], ["Cl", "8f", 0.1216, 0.0994, 0.7351], ["Cl", "8f", 0.2496, 0.3331, 0.7879]], "relaxed_in": "r²SCAN+rVV10", "starting_structure": "a calculated one from the Alexandria database"}, "values": {"mean_charges_e": {"K": 0.88, "Be": 1.72, "Ga": 0.78, "Cl": -0.85}, "mean_basin_volumes_Å3": {"K": 21.5, "Be": 1.8, "Ga": 25.4, "Cl": 29.9}}, "ground_state": {"method": "r²SCAN+rVV10", "program": "our DFT code", "energy_above_hull_meV_per_atom": 74, "magnetic_order": "none"}, "notes_on_the_results": {"notes": ["The remaining notes are on the crystal's structure and ground state.", "The crystal's relaxation moved far from the starting structure."]}, "run_times": {"this_property": ["Our DFT code, r²SCAN+rVV10 single point with Bader charges (20 atoms, 120 k-points): 27 s on 16 vCPUs (Intel Xeon)."]}}